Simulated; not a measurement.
{"formula": "MgAlSi", "space_group": "P4/nmm", "property": "relaxed structure and formation energy", "method": {"name": "r²SCAN", "program": "dft", "known_error": "On alloys and other crystals with few anions or none in our tests, it missed measured formation enthalpies by 0.05 eV per atom and volumes by 1.5% on average. Its competing phases and elements may have used any of our builds. Put on one zero, their energies agreed within 0.13 meV per atom in nine of ten, but about one magnetic run in fifty ended in another state."}, "notes": ["A learned potential took the relaxation's first steps, and DFT finished it. No distortion of lower symmetry was looked for, except any that an order of spins or orbitals brings, so the crystal may be unstable against one.", "The hull is built from a list of measured and predicted phases of these elements, in the same method. Most of those were relaxed by a learned potential and then loosely by DFT, which in a few left the potential's cell as it was.", "The states at the Fermi level are averaged over about 0.1 eV.", "The formation energy is relative to hcp Mg, fcc Al and diamond Si."], "structure": {"origin_choice": 2, "cell": {"a": 4.011, "c": 6.656}, "sites": [["Mg", "2c", 0.25, 0.25, 0.3503], ["Al", "2a", 0.75, 0.25, 0], ["Si", "2c", 0.25, 0.25, 0.7567]], "relaxed_in": "r²SCAN", "before_relaxation": {"source": "a calculated one from the Alexandria database", "space_group": "P4/nmm", "origin_choice": 2, "cell": {"a": 4.021, "c": 6.771}, "sites": [["Mg", "2c", 0.25, 0.25, 0.3551], ["Al", "2a", 0.75, 0.25, 0], ["Si", "2c", 0.25, 0.25, 0.7574]]}}, "values": {"formation_energy_eV_per_atom": 0.002, "energy_above_hull_meV_per_atom": 104, "cohesive_energy_eV_per_atom": 3.32, "band_gap_eV": 0.0, "states_at_fermi_level_per_eV_per_atom": 0.35, "unenhanced_sommerfeld_coefficient_mJ_per_K2_per_mol_of_atoms": 0.82, "density_g_per_cm3": 2.46, "volume_Å3_per_atom": 17.85, "magnetic_order": "none", "dimensions_of_bonding": 3, "is_polar": false, "nearest_neighbours_Å": {"Al–Si": 2.58, "Mg–Si": 2.7}, "neighbours": {"Mg": "5 Si (1 at 2.70 and 4 at 2.92 Å), 4 Al at 3.08 Å and 4 Mg at 3.47 Å", "Al": "4 Si at 2.58 Å, 4 Al at 2.84 Å and 4 Mg at 3.08 Å", "Si": "4 Al at 2.58 Å and 5 Mg (1 at 2.70 and 4 at 2.92 Å)"}, "lowest_mixture_of_other_formulas": [{"formula": "Mg2Si", "space_group": "Fm-3m", "share_of_atoms": 0.5, "formation_energy_eV_per_atom": -0.204, "structure_is_from": "the Materials Project"}, {"formula": "Al", "share_of_atoms": 0.333}, {"formula": "Si", "share_of_atoms": 0.167}], "energy_above_that_mixture_meV_per_atom": 104}, "notes_on_the_results": {"notes": ["Another structure of this formula, one from the Materials Project in space group Pnma, lies 27 meV per atom below the crystal. That structure has a formation energy of −0.024 eV per atom and 17.5 Å³ per atom, and is listed with 12 atoms in its primitive cell. On its own mesh of k-points, that structure's gap is zero in r²SCAN. The Materials Project or the COD lists a sample in that space group.", "No moments survive from a start with parallel spins."]}, "run_times": {"relaxation_and_ground_state": ["The learned potential PET-MAD, first guess at the structure, which DFT may not use (6 atoms): 14 s on 4 vCPUs (AMD EPYC).", "r²SCAN single point, 4 runs (6 atoms): from 6 s (294 k-points, light settings) to 17 s (96 k-points, spin-polarised) on 4 vCPUs, summing to 42 s.", "r²SCAN relaxation (6 atoms, 384 k-points, 6 steps): 15 s on 4 vCPUs (AMD EPYC).", "r²SCAN relaxation (6 atoms, 810 k-points, 6 steps): 9 s on 16 vCPUs (AMD EPYC).", "r²SCAN single point with band energies (6 atoms, 392 k-points, bands at 193 k-points): 8 s on 4 vCPUs (AMD EPYC).", "Together these used 7.7 vCPU-minutes."]}}